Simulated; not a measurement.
{"formula": "BiCoO(AsO4)", "space_group": "P-1", "property": "phonon spectrum", "method": {"name": "harmonic phonons by finite displacements in r²SCAN+U", "program": "The DFT code for the forces and phonopy 4.13 for the interpolation, with our own scripts for the force constants and sums", "known_error": "In our tests of r²SCAN on magnetic insulators, mostly with a U, the highest optical frequency at Γ, without any longitudinal shift, was typically 1% from the measured one and at worst 35% (17 crystals), and the entropy, which lacks the spins' part, up to 22% too low (4)."}, "notes": ["The force constants are from frozen waves at 8 distinct wavevectors, on a superlattice that is at least 10 Å across.", "The LO–TO splitting is from Born charges and ε∞ found by perturbation theory with PBEsol+U, on the crystal as relaxed in PBEsol+U, with a U of 3.32 eV on Co, so the longitudinal modes and the highest frequency are less sure than the rest.", "The optical frequencies at Γ are without the shift of the longitudinal modes.", "The sums over the modes are given whether or not the crystal survives to each temperature, and leave out anharmonicity, thermal expansion and the spins' part.", "An instability between the calculated wavevectors could be missed, as could a weak one to a uniform strain.", "The Debye temperature is that of a Debye spectrum with the same mean frequency, and can lie far from the usual one, which rests on the sound waves.", "The dispersion's lines are in the reciprocal axes of the conventional cell, and run from Γ up to the wave that doubles the primitive cell. A point with * is interpolated, which is least sure for the lowest branches, and can make a real mode imaginary. At ζ = 0 the longitudinal modes have their shift for that direction.", "Wavevectors q are in the reciprocal axes of the conventional cell.", "The vibrations are calculated without spin–orbit coupling, which can shift them with such heavy atoms.", "The remaining notes are on the crystal's structure and ground state.", "In our tests on oxides, the gap in r²SCAN with a U missed measured ones by 0.5 eV on average, and was about as often too wide as too narrow.", "With spin–orbit coupling a gap in r²SCAN+U is usually too narrow, so it needn't be nearer the real one than the gap without.", "r²SCAN+U can choose the wrong magnetic order, or give one to a crystal that really has none."], "caution": "The crystal's structure or ground state is in some doubt; see the notes after the results.", "values": {"has_imaginary_modes": false, "highest_frequency_cm-1": 871, "optical_frequencies_at_gamma_cm-1": [62, 84, 97, 110, 112, 125, 135, 137, 151, 167, 185, 188, 193, 214, 217, 217, 224, 236, 240, 254, 271, 307, 311, 325, 336, 368, 377, 400, 406, 424, 433, 445, 457, 469, 479, 523, 593, 757, 760, 770, 783, 815, 815, 828, 832], "highest_longitudinal_frequency_at_gamma_cm-1": 867, "frequencies_at_zone_boundary_cm-1": {"q = (0, 1/2, 1/2)": [36, 62, 73, 82, 88, 94, 100, 112, 128, 128, 141, 155, 160, 181, 186, 197, 207, 216, 218, 235, 251, 252, 255, 278, 312, 320, 331, 331, 368, 373, 398, 412, 431, 441, 444, 457, 478, 482, 560, 589, 757, 767, 792, 808, 825, 827, 831, 843], "q = (1/2, 1/2, 0)": [40, 60, 66, 74, 98, 98, 120, 122, 129, 130, 139, 151, 158, 161, 196, 208, 209, 212, 222, 228, 231, 232, 261, 265, 311, 318, 332, 341, 369, 380, 412, 416, 422, 437, 456, 467, 490, 496, 554, 563, 756, 758, 765, 782, 821, 825, 848, 850], "q = (0, 1/2, 0)": [42, 58, 63, 71, 81, 102, 110, 116, 123, 135, 143, 165, 165, 169, 179, 190, 196, 206, 226, 228, 239, 245, 254, 276, 315, 320, 335, 348, 359, 367, 415, 420, 426, 428, 448, 457, 477, 479, 587, 589, 756, 758, 778, 805, 816, 817, 829, 849], "q = (0, 0, 1/2)": [45, 48, 63, 85, 88, 101, 106, 117, 121, 133, 139, 148, 162, 174, 181, 197, 208, 213, 215, 232, 249, 251, 266, 273, 313, 315, 335, 344, 359, 364, 396, 414, 439, 447, 454, 463, 478, 501, 525, 593, 758, 759, 795, 802, 816, 826, 827, 871], "q = (1/2, 0, 0)": [53, 62, 63, 68, 91, 100, 105, 114, 122, 136, 151, 152, 156, 173, 192, 201, 208, 217, 219, 230, 230, 235, 262, 263, 303, 330, 336, 343, 371, 372, 410, 412, 436, 441, 451, 467, 502, 502, 546, 563, 755, 755, 773, 776, 822, 825, 838, 863], "q = (1/2, 0, 1/2)": [57, 58, 78, 81, 91, 103, 106, 121, 125, 126, 137, 140, 152, 175, 193, 195, 213, 215, 224, 229, 240, 242, 259, 273, 314, 319, 336, 344, 356, 387, 404, 416, 430, 431, 458, 486, 488, 502, 548, 559, 755, 762, 793, 808, 810, 817, 835, 853], "q = (1/2, 1/2, 1/2)": [60, 62, 75, 78, 91, 106, 107, 119, 128, 130, 145, 152, 170, 174, 186, 189, 197, 216, 219, 235, 242, 243, 262, 269, 309, 325, 339, 352, 366, 370, 401, 419, 430, 436, 447, 478, 496, 500, 552, 561, 755, 764, 798, 800, 813, 815, 844, 847]}, "dispersion_cm-1": {"(ζ, 0, 0)": {"ζ = 0": [0, 0, 0, 62, 84, 100, 110, 115, 125, 135, 151, 153, 168, 185, 188, 193, 214, 217, 219, 224, 236, 242, 262, 271, 307, 325, 333, 337, 368, 378, 404, 407, 424, 445, 457, 465, 479, 513, 524, 593, 757, 760, 770, 787, 815, 828, 830, 858], "ζ = 1/4*": [32, 39, 59, 68, 90, 93, 106, 114, 128, 134, 147, 151, 162, 182, 189, 204, 207, 210, 221, 229, 236, 240, 258, 269, 305, 324, 335, 340, 367, 378, 408, 411, 432, 444, 453, 466, 483, 513, 530, 583, 755, 758, 771, 782, 820, 827, 834, 860], "ζ = 1/2": [53, 62, 63, 68, 91, 100, 105, 114, 122, 136, 151, 152, 156, 173, 192, 201, 208, 217, 219, 230, 230, 235, 262, 263, 303, 330, 336, 343, 371, 372, 410, 412, 436, 441, 451, 467, 502, 502, 546, 563, 755, 755, 773, 776, 822, 825, 838, 863]}, "(0, ζ, 0)": {"ζ = 0": [0, 0, 0, 62, 84, 110, 112, 113, 125, 135, 138, 151, 173, 185, 188, 199, 215, 217, 218, 224, 236, 240, 265, 271, 307, 325, 329, 337, 368, 377, 406, 415, 424, 436, 445, 457, 474, 479, 586, 593, 757, 760, 775, 801, 815, 819, 828, 845], "ζ = 1/4*": [27, 35, 53, 64, 79, 104, 111, 117, 122, 136, 147, 149, 173, 178, 186, 192, 202, 205, 223, 232, 240, 243, 256, 276, 311, 319, 335, 342, 365, 371, 409, 417, 426, 433, 447, 458, 470, 483, 586, 591, 757, 759, 777, 803, 815, 818, 829, 847], "ζ = 1/2": [42, 58, 63, 71, 81, 102, 110, 116, 123, 135, 143, 165, 165, 169, 179, 190, 196, 206, 226, 228, 239, 245, 254, 276, 315, 320, 335, 348, 359, 367, 415, 420, 426, 428, 448, 457, 477, 479, 587, 589, 756, 758, 778, 805, 816, 817, 829, 849]}, "(0, 0, ζ)": {"ζ = 0": [0, 0, 0, 62, 84, 99, 110, 117, 125, 135, 145, 151, 167, 185, 188, 197, 216, 217, 224, 235, 236, 241, 258, 271, 310, 312, 325, 337, 368, 378, 405, 424, 431, 445, 453, 457, 479, 497, 525, 593, 757, 760, 773, 811, 815, 823, 828, 865], "ζ = 1/4*": [20, 40, 54, 72, 88, 98, 106, 113, 123, 135, 143, 150, 164, 178, 190, 198, 205, 212, 221, 233, 244, 248, 266, 274, 303, 318, 329, 338, 363, 374, 401, 419, 435, 450, 450, 460, 478, 500, 525, 593, 757, 760, 781, 808, 816, 824, 828, 868], "ζ = 1/2": [45, 48, 63, 85, 88, 101, 106, 117, 121, 133, 139, 148, 162, 174, 181, 197, 208, 213, 215, 232, 249, 251, 266, 273, 313, 315, 335, 344, 359, 364, 396, 414, 439, 447, 454, 463, 478, 501, 525, 593, 758, 759, 795, 802, 816, 826, 827, 871]}}, "density_of_states": {"bin_width_cm-1": 50, "percent_of_modes": [2, 10, 12, 9, 12, 4, 8, 5, 9, 7, 1, 3, 0, 0, 0, 7, 8, 1]}, "mean_frequency_cm-1": 354, "mean_frequency_by_element_cm-1": {"Bi": 109, "Co": 195, "As": 327, "O": 440}, "debye_temperature_of_the_mean_frequency_K": 679, "widest_gap_cm-1": 160, "branch_groups": [{"branches": 24, "range_cm-1": [0, 280], "kinetic_energy_percent": {"O": 38, "Bi": 24, "Co": 23, "As": 15}}, {"branches": 6, "range_cm-1": [299, 387], "kinetic_energy_percent": {"O": 87}}, {"branches": 10, "range_cm-1": [396, 593], "kinetic_energy_percent": {"O": 89}}, {"branches": 8, "range_cm-1": [753, 871], "kinetic_energy_percent": {"O": 86, "As": 14}}], "zero_point_energy_meV_per_atom": 65.8, "vibrational_free_energy_meV_per_atom": {"50 K": 66, "100 K": 63, "200 K": 52, "298 K": 33, "600 K": -60, "1000 K": -240}, "vibrational_entropy_J_per_K_mol_atoms": {"50 K": 2.1, "100 K": 6.4, "200 K": 14.9, "298 K": 21.9, "600 K": 36.8, "1000 K": 48.9}, "isochoric_heat_capacity_J_per_K_mol_atoms": {"50 K": 3.9, "100 K": 9.0, "200 K": 15.6, "298 K": 19.1, "600 K": 23.0, "1000 K": 24.2}, "isochoric_specific_heat_at_298_K_J_per_g_K": 0.361, "mean_on_site_force_constant_N_per_m": {"Bi": 225, "Co": 157, "As": 755, "O": 233}, "rms_displacement_along_one_axis_at_298_K_Å": {"Bi": 0.086, "Co": 0.088, "As": 0.077, "O": 0.1}, "rms_displacement_along_one_axis_at_0_K_Å": {"Bi": 0.032, "Co": 0.043, "As": 0.036, "O": 0.059}, "rms_displacement_by_axis_at_298_K_Å": {"Bi": {"a": 0.087, "b": 0.074, "c": 0.089}, "Co": {"a": 0.08, "b": 0.099, "c": 0.089}, "As": {"a": 0.081, "b": 0.079, "c": 0.072}, "O": {"a": 0.098, "b": 0.105, "c": 0.097}}}, "structure": {"cell": {"a": 5.266, "b": 6.844, "c": 6.865, "alpha": 110.08, "beta": 108.23, "gamma": 96.34}, "sites": [["Bi", "2i", 0.0892, 0.2609, 0.0271], ["Co", "2i", 0.3343, 0.8721, 0.7292], ["As", "2i", 0.3456, 0.3164, 0.6113], ["O", "2i", 0.0855, 0.2782, 0.3713], ["O", "2i", 0.2282, 0.1579, 0.7243], ["O", "2i", 0.2689, 1.0047, 0.0455], ["O", "2i", 0.3673, 0.7445, 0.4237], ["O", "2i", 0.4271, 0.5794, 0.7903]], "relaxed_in": "r²SCAN+U (U = 2.3 eV on Co)", "starting_structure": "a calculated one from the Materials Project"}, "ground_state": {"method": "r²SCAN+U", "program": "dft", "energy_above_hull_meV_per_atom": 0, "magnetic_order": "antiferromagnetic"}, "notes_on_the_results": {"notes": ["The zone's boundary is listed only where a wave doubles the cell. The softest mode there has 64% of its kinetic energy on Bi, 13% on O, 12% on Co and 11% on As. Bi moves furthest.", "The forces are those of its calculated antiferromagnetic order at 0 K.", "The remaining notes are on the crystal's structure and ground state.", "The ground state's band edges weren't searched for again with spin–orbit coupling, so its gap with that may be too wide."]}, "run_times": {"this_property": ["r²SCAN+U single point, 217 runs (spin-polarised): from 38 s (32 atoms, 48 k-points) to 8.8 min (64 atoms, 24 k-points) on 16 vCPUs, summing to 6.9 h.", "PBEsol+U single point, 3 runs (32 atoms, spin-polarised): from 10 s (24 k-points) to 31 s (96 k-points) on 16 vCPUs (AMD EPYC), summing to 54 s.", "PBEsol+U search for the lowest filling of the orbitals (32 atoms, 6 k-points, spin-polarised, light settings): 1.8 min on 4 vCPUs (AMD EPYC).", "PBEsol+U relaxation (32 atoms, 24 k-points, spin-polarised, 6 steps): 19 s on 16 vCPUs (AMD EPYC).", "PBEsol+U single point with band energies, 2 runs (32 atoms, 96 k-points, spin-polarised): 38 s (bands at 44 k-points) and 48 s (bands at 107 k-points) on 16 vCPUs (AMD EPYC).", "PBEsol+U DFPT permittivity and Born charges with their ground state (32 atoms, 40 k-points, 256-point k-mesh for the field's response in a reduced basis, spin-polarised): 26 min on 32 vCPUs (Intel Xeon).", "phonopy, phonon spectrum and thermal properties from given force constants (16 atoms): 8 s on 4 vCPUs (AMD EPYC).", "phonopy, phonon density of states from given force constants (16 atoms): 4 s on 4 vCPUs (AMD EPYC).", "phonopy, phonon dispersion from given force constants (16 atoms): 1 s on 4 vCPUs (AMD EPYC).", "Together these used 125 vCPU-hours."]}}